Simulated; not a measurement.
{"step": "ZrCp2* → Zr(Cp)* + (Cp)*", "abbreviations": {"Cp": "cyclopentadienyl, C5H5"}, "face": "ZrSi₂(021)", "about": "Part of a network of reactions for the thermal atomic layer deposition of ZrSi2 on itself. The slab was cut from the crystal at rev-vdW-DF2's lattice (a = 3.698, b = 14.789, c = 3.674 Å), and is 8.9 Å thick, with its lowest 56% of atoms held and Si outermost. In rev-vdW-DF2 it had the lowest surface energy, by only 2.8%, of 36 endings of 9 low-index faces that aren't polar, each in its smallest cell, at chemical potentials midway between those of the film's equilibria with its two neighbouring solids. In rev-vdW-DF2's tests of this slab with Cl, CO and an adatom, a finer k-mesh than the energies' moved an energy of adsorption by up to 0.02 eV (1.3%), a wider cell (where the site was the same) by 0.03 eV (2.3%), and more held layers by 0.10 eV (7.1%), where the percentages are of those energies' mean size. By rev-vdW-DF2's static energies this ending would take up more Si even at the film's Si-poor limit, so a lone fragment here binds to a face that would probably be partly covered.", "method": "Plane-wave PAW DFT in our DFT code. rev-vdW-DF2 made the structures and vibrations, from starts that learned potentials proposed, and r²SCAN+rVV10, optB88-vdW and RPBE are single points on those structures. optB88-vdW is close kin to rev-vdW-DF2, so their agreement shows little, and RPBE has no dispersion, so it binds large fragments too weakly. A star marks what is adsorbed. Each fragment is alone in its cell on a clean face, where a film that grows is crowded and rough. Energies are electronic, with no zero-point energy unless they say so. The slab is Zr30Si60, with its lowest 50 atoms held, in a cell of 1.53 nm² by 27.5 Å, with a dipole correction. Its k-mesh is 2×2 shifted for structures and 2×2 shifted for energies, which are extrapolated from a Gaussian smearing of 0.2 eV. Each energy had a search for lower electronic states. rev-vdW-DF2's also tested for a magnet, and the other methods have spin only where it found one. Wavenumbers are with the slab held still, so by the reduced mass the stretch of a bond to one of its atoms is too low, by up to about half where that atom is much the lighter. Reactants and products are each at their lowest found, and apart, from runs that aren't among those timed here. Atoms count as bonded within 1.22 times the sum of their covalent radii plus 0.1 Å, and hollows of different stacking aren't told apart.", "search": "The learned potential PET-MAD began 32 scans, and refined the lowest. Another learned potential climbed from 32 copies of the lowest tops. DFT tried 2 of the lowest paths, and a lower one may exist. Moves between sites and conformers are taken to be faster than the step. One calculator jumped between all these structures, which is the likely cause of any warning on its trajectory's energy.", "known_errors": ["Against 15 barriers of small molecules on Ru, Rh, Ir and NiAl, derived from measurements (three are those of functionals that match molecular beams, one of them RPBE), the mean absolute error was 0.41 eV (46% of the mean size) in rev-vdW-DF2, 0.50 (55%) in r²SCAN+rVV10, 0.35 (39%) in optB88-vdW and 0.16 (18%) in RPBE. On average rev-vdW-DF2 put the 7 from the gas 0.56 eV (77%) too low, the 5 splittings on the surface 0.29 eV (31%) too low and the 3 recombinations 0.28 eV (22%) too high. In rev-vdW-DF2, 29 differences between them of over 0.2 eV (0.87 on average) were 58% off, and 86% had the right sign. So rev-vdW-DF2 missed our pass mark (0.2 eV and 25%, with differences under 50% off and 85% right in sign). RPBE met it. Trends between faces are barely tested. No measured case had a halogen, a precursor or a large ligand, or was on Mo or a silicide.", "In all 26 whole reactions that were checked against tabulated enthalpies (of metal halides, carbonyls and RuO₄), all four methods put the way from the gaseous precursor to the film too far uphill, by a mean 1.6 to 1.9 eV a molecule (47% to 57% of the mean size). Their spread doesn't show this error, and how it's shared among the steps is unknown.", "A random 162 steps were searched again on PET-MAD alone, about three times as hard and from another seed. In rev-vdW-DF2 its top was over 0.1 eV lower (about 14% of a typical barrier) in 24, and that much higher in 11. Only 10 of the lower ones were converged saddles that lead to the products, and those were at most 0.5 eV lower.", "As a test of the program alone, VASP made r²SCAN+rVV10 single points on the same structures for 1099 steps of smaller fragments without spin. Its barriers differed from our DFT code's by a mean 0.004 eV (0.6% of their mean size), and by at most 0.03."], "outcome": "The top is a saddle that was converged on DFT's forces, with a negative curvature along its mode. DFT relaxations from its two sides gave the structures before and after it. Those could stop at 0.05 eV/Å, so either may be a shelf and no true minimum. It's the highest point of a path of several stages, not all of which DFT followed.", "top_above_the_reactants_eV": {"rev-vdW-DF2": 1.26, "r²SCAN+rVV10": 1.28, "optB88-vdW": 1.24, "RPBE": 1.11, "range": "0.17 eV, 14% of their mean size (0.04 eV without RPBE)"}, "reaction_energy_eV": {"rev-vdW-DF2": -0.21, "r²SCAN+rVV10": -0.2, "optB88-vdW": -0.16, "RPBE": -0.17, "range": "0.05 eV, 27% of their mean size (0.05 eV without RPBE)", "signs": "agree"}, "rates": {"about": "By transition-state theory, at kT/h over the highest in free energy of the top and the two sides, with no tunnelling, diffusion or count of equivalent paths. Where two fragments meet, a constant is per site, and is to be multiplied by both coverages. The adsorbate's atoms vibrate harmonically on a rigid slab, with imaginary modes and those under 50 cm⁻¹ raised to that, which understates the entropy of what is loosely bound.", "°C": [200, 300, 400], "forward": {"rev-vdW-DF2_zero_point_change_to_the_top_eV": -0.07, "rev-vdW-DF2_prefactor_over_the_top_at_300_°C_per_s": "3.2e+13", "log10_rate_constant_per_s": {"rev-vdW-DF2": [0.7, 3.0, 4.6], "r²SCAN+rVV10": [0.5, 2.8, 4.5], "optB88-vdW": [1.0, 3.2, 4.8], "RPBE": [2.3, 4.3, 5.7], "range": [1.8, 1.5, 1.2], "range_without_RPBE": [0.5, 0.4, 0.3]}}, "backward": {"rev-vdW-DF2_zero_point_change_to_the_top_eV": -0.04, "rev-vdW-DF2_prefactor_over_the_top_at_300_°C_per_s": "7.9e+12", "log10_rate_constant_per_s": {"rev-vdW-DF2": [-2.4, 0.3, 2.2], "r²SCAN+rVV10": [-2.5, 0.2, 2.1], "optB88-vdW": [-1.6, 0.9, 2.7], "RPBE": [-0.4, 2.0, 3.6], "range": [2.1, 1.8, 1.5], "range_without_RPBE": [0.9, 0.7, 0.6]}}}, "in_rev-vdW-DF2": {"apart": {"ZrCp2*": "Zr to 2 Si and 2 Zr", "Zr(Cp)*": "Zr to 4 Si and 2 Zr", "(Cp)*": "C to 1 Si; C to 1 Zr"}, "along_the_path": {"before": {"eV_against_the_top_on_the_structures_mesh": -0.59, "parting_Zr1–C6_Å": 2.77, "bonded": "Zr to 2 Si and 2 Zr; C to 1 Si"}, "top": {"eV_against_the_top_on_the_structures_mesh": 0.0, "parting_Zr1–C6_Å": 3.54, "bonded": "Zr to 2 Si and 2 Zr; C to 1 Si"}, "after": {"eV_against_the_top_on_the_structures_mesh": -0.56, "parting_Zr1–C6_Å": 4.91, "bonded": "Zr to 4 Si and 1 Zr; C to 1 Si"}}, "at_the_top": {"bonds_to_the_slab_Å": {"Zr1–Si(s)": [2.61, 2.64], "Zr1–Zr(s)": [3.11, 3.71], "C8–Si(s)": [2.02]}, "own_bonds_Å": {"C2–C4": 1.43, "C4–C6": 1.38, "C6–C8": 1.48, "C2–C10": 1.38, "C8–C10": 1.48, "Zr1–C12": 2.49, "Zr1–C14": 2.54, "C12–C14": 1.43, "Zr1–C16": 2.55, "C14–C16": 1.42, "Zr1–C18": 2.51, "C16–C18": 1.42, "Zr1–C20": 2.49, "C12–C20": 1.42, "C18–C20": 1.43}, "bader_charge_e": 0.33, "bader_charges_e": {"Zr1": 1.46, "C2": -0.03, "C4": -0.05, "C6": -0.1, "C8": -0.52, "C10": -0.1, "C12": -0.17, "C14": -0.15, "C16": -0.13, "C18": -0.16, "C20": -0.17}, "work_function_eV": {"clean": 4.93, "with_it": 4.16}, "d_band_centre_of_the_bonded_atoms_when_clean_eV": 1.28, "largest_move_of_a_slab_atom_Å": 0.17, "wavenumbers_cm-1": "73i 31 37 50 55 80 98 111 131 139 176 264 282 292 310 558 592 593 601 705 730 768 774 783 793 806 825 828 858 864 875 889 911 951 975 996 1004 1040 1048 1050 1063 1092 1110 1197 1245 1267 1342 1350 1372 1398 1415 1420 1495 2885 3073 3093 3113 3117 3128 3130 3137 3140 3150", "structure_Å": "Zr1 0.00 0.00 1.45; C2 -3.51 3.56 2.54; H3 -4.50 3.37 2.96; C4 -2.37 2.69 2.68; H5 -2.37 1.75 3.23; C6 -1.30 3.24 2.00; H7 -0.27 2.89 1.98; C8 -1.74 4.50 1.36; H9 -1.06 5.37 1.44; C10 -3.14 4.66 1.81; H11 -3.74 5.55 1.61; C12 0.16 0.34 3.91; H13 -0.07 1.33 4.31; C14 -0.77 -0.73 3.75; H15 -1.83 -0.71 4.00; C16 -0.06 -1.84 3.21; H17 -0.50 -2.81 2.96; C18 1.29 -1.46 3.03; H19 2.09 -2.09 2.64; C20 1.44 -0.11 3.48; H21 2.36 0.47 3.47; Zr(s) -2.12 1.30 -1.31; Zr(s) 0.67 -1.19 -1.35; Si(s) 0.68 1.61 -0.48; Si(s) -1.95 -1.19 0.13; Si(s) -2.17 3.99 -0.55"}}, "notes": ["Whatever has over nine atoms other than H is in a wider cell than the rest. Each energy is taken against its own cell's clean slab."], "run_times": ["a search for a fragment's poses with the learned potential PET-MAD (111 atoms): 997 s on 16 vCPUs (AMD EPYC).", "a search for a step's saddles with the learned potential PET-MAD (111 atoms): 2,576 s on 16 vCPUs (AMD EPYC).", "rev-vdW-DF2 search for a saddle and its ends in our DFT code, with the learned potential PET-MAD choosing the steps, 2 runs (111 atoms): 930 to 1,110 s each on 16 vCPUs (AMD EPYC).", "rev-vdW-DF2 relaxation of a slab in our DFT code (90 atoms): 52 s on 16 vCPUs (AMD EPYC).", "rev-vdW-DF2 single point on a slab in our DFT code, with a search for lower electronic states, 3 runs (90 to 111 atoms): 38 to 2,201 s each on 16 vCPUs (AMD EPYC, Intel Xeon).", "r²SCAN+rVV10 single point on a slab in our DFT code, with a search for lower electronic states, 2 runs (90 to 111 atoms): 129 to 185 s each on 16 vCPUs (AMD EPYC, Intel Xeon).", "optB88-vdW single point on a slab in our DFT code, with a search for lower electronic states, 2 runs (90 to 111 atoms): 42 to 44 s each on 16 vCPUs (AMD EPYC, Intel Xeon).", "RPBE single point on a slab in our DFT code, with a search for lower electronic states, 2 runs (90 to 111 atoms): 39 to 60 s each on 16 vCPUs (AMD EPYC, Intel Xeon).", "searches for saddles and their ends with a learned potential, and not DFT (111 atoms): 25 s on one shared H100.", "rev-vdW-DF2 force constants of an adsorbate by finite differences in our DFT code, 4 runs (111 atoms): 804 to 1,090 s each on 16 vCPUs (AMD EPYC, Intel Xeon)."]}